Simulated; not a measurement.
{"formula": "LaCuHf2N4", "space_group": "Cmcm", "property": "refractive index and optical absorption", "method": {"name": "r²SCAN by independent particles, moved to HSE06's gap, without excitons, local fields, phonons or spin–orbit coupling", "program": "dft", "known_error": "In our tests on 54 crystals with direct gaps over 1.2 eV, it missed the refractive index measured below the gap by 3% on average, while Abbe numbers were about a quarter too high, and absorption near the edge was often only half the measured."}, "notes": ["The onsets share the error of HSE06's gap. In our tests on nine compounds of Cu with an early transition metal, HSE06 was usually too wide, by 0.3 eV on average, and in two such oxides of Ag it was within 0.25.", "Coordinates of k are in the reciprocal axes of the conventional cell."], "caution": "Some of these results are doubtful; see the notes after them.", "structure": {"cell": {"a": 3.302, "b": 10.955, "c": 11.208}, "sites": [["La", "4c", 0, 0.1028, 0.25], ["Cu", "4c", 0, 0.8375, 0.25], ["Hf", "8f", 0, 0.3657, 0.0556], ["N", "4a", 0, 0, 0], ["N", "4c", 0, 0.4417, 0.25], ["N", "8f", 0, 0.2634, 0.6051]], "relaxed_in": "r²SCAN", "starting_structure": "a calculated one from the Alexandria database"}, "values": {"refractive_index_at_long_wavelengths": 3.09, "electronic_permittivity": 9.55, "refractive_index_at_589_nm": 3.22, "refractive_index_at_589_nm_by_polarisation": {"along a": 3.37, "along b": 3.01, "along c": 3.28}, "birefringence_at_long_wavelengths": 0.134, "birefringence_at_589_nm": 0.361, "abbe_number": null, "onset_of_direct_absorption_at_1_per_μm_eV": 1.11, "onset_above_band_gap_eV": 0.1, "onset_of_direct_absorption_at_10_per_μm_eV": 1.95, "direct_absorption_at_589_nm_per_μm": 10, "efficiency_of_an_ideal_solar_cell_0.5_μm_thick_by_direct_absorption_percent": 27.4}, "ground_state": {"method": "r²SCAN", "program": "dft", "energy_above_hull_meV_per_atom": 38, "magnetic_order": "none"}, "notes_on_the_results": {"notes": ["Every transition is moved up by 0.58 eV, which makes the least direct gap 1.07 eV, as in HSE06. The band gap in HSE06 is 1.01 eV, and without phonons nothing is absorbed between the two.", "The transition across r²SCAN's least direct gap, at a point near k = (0, 0.75, 0), is weak: its Kane energy 2|p|²/m is 0.12 eV, as a mean over polarisations (0.00 along a, 0.00 along b and 0.36 along c). The first transition at that point whose mean Kane energy is 1 eV or more lies 1.71 eV higher.", "Some polarisation reaches 1 per μm at 1.07 eV, and at 1.31 eV all of them do, a spread of 0.24 eV. By axis, it is first reached at 1.31 eV along a, 1.24 eV along b and 1.07 eV along c.", "Up to 8 eV, the mean ε₂, smoothed by 0.1 eV, has peaks of 3.1 at 2.0 eV and 12 at 4.2 eV.", "Light of 589 nm lies above the direct gap, so the index there is the real part of a complex one, which we haven't tested and which can change fast with the wavelength. The mean index doesn't rise from 656 nm to 486, where it is 3.44 and 3.21, so it has no Abbe number.", "Sunlight (AM1.5G) offers 47.8 mA/cm² above the band gap of 1.01 eV, of which a film 500 nm thick on a mirror, with no reflection at its front, absorbs 41.7 by direct transitions. With only the radiative loss of a perfect absorber with that gap, a film's efficiency would be 27.4%. That is as uncertain as the absorption near the edge.", "The shift exceeds the gap that it corrects, so the strength of the absorption near the edge is uncertain. r²SCAN misplaces the f levels of La, so the transitions from or to them are unreliable.", "The remaining notes are on the crystal's structure and ground state.", "In r²SCAN, a gap as narrow as this crystal's is often half the real one, or less."]}, "run_times": {"this_property": ["HSE06 single point with band energies (16 atoms, 96 k-points, bands at 2 k-points): 39 s on 16 vCPUs (AMD EPYC).", "r²SCAN single point with independent-particle optics (16 atoms, 192 k-points, 192 bands, k·p interpolation between the k-points): 2.5 min on 4 vCPUs (AMD EPYC).", "r²SCAN single point with independent-particle optics (16 atoms, 192 k-points, 1 k-point for the optics, 63 empty bands): 30 s on 4 vCPUs (AMD EPYC).", "Together these used 22 vCPU-minutes."]}}